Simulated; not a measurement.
{"title": "On fluorinated α-Al₂O₃(0001), with 10.2 F per nm², B(CH₃)₃ hands one CH₃ to one Al atom, and leaves with one of the surface's halogen atoms", "sort": "barrier of a ligand exchange", "process": "A model of a step in thermal atomic layer etching. Materials and reagents are varied systematically, so this pair needn't be a known or workable etch.", "equation": "F* + B(CH₃)₃ → CH₃* + BF(CH₃)₂", "notation": "A star marks what is bound to the surface. Each gas is the one written molecule, though some would condense or form dimers, as those of Al and Ga do strongly.", "surface": "fluorinated α-Al₂O₃(0001), with 10.2 F per nm². The reacting atom is one of the top Al atoms, chosen for its bonds to F. It starts with 2 O and 2 F as neighbours, of which 1 F is terminal. Only paths that hand the ligand to that atom were searched.", "series": [{"series": "On fluorides and fluorinated surfaces, B(CH₃)₃ hands one CH₃ to a metal atom, and leaves with one of the surface's halogen atoms", "what_changes": "the surface", "here": "fluorinated α-Al₂O₃(0001), with 10.2 F per nm²"}, {"series": "On surfaces of Al₂O₃ that end in a halide, B(CH₃)₃ hands one CH₃ to a metal atom, and leaves with one of the surface's halogen atoms", "what_changes": "the face or the site", "here": "fluorinated α-Al₂O₃(0001), with 10.2 F per nm²"}, {"series": "On fluorinated α-Al₂O₃(0001), with 10.2 F per nm², a reagent hands one CH₃ to one Al atom, and leaves with one of the surface's halogen atoms", "what_changes": "the reagent", "here": "B(CH₃)₃"}, {"series": "On fluorinated α-Al₂O₃(0001), with 10.2 F per nm², M(CH₃)₃ hands one CH₃ to one Al atom, and leaves with one of the surface's halogen atoms", "what_changes": "the central atom M", "here": "B"}, {"series": "On fluorinated α-Al₂O₃(0001), with 10.2 F per nm², BL₃ hands one L to one Al atom, and leaves with one of the surface's halogen atoms", "what_changes": "the ligand L", "here": "CH₃"}], "method": {"slab": "The slab was cut from the bulk crystal, with 4 Al–O₃–Al layers, of which the lowest is held. Some of the top layer's O were each exchanged for two F, at places that were sought with the learned potential PET-MAD and ranked in r²SCAN+rVV10. Its back has the same ending, which is held too. For this record DFT relaxed all but the 42 held atoms of the slab's 154 (Al₅₆O₇₀F₂₈), in a periodic cell of 12.58 by 12.58 Å at 120° (1.37 nm²) that is 27.5 Å high.", "dft": "Plane-wave PAW DFT, with a cutoff of 570 eV (around which the plane waves fade out), the Γ point alone, Gaussian smearing of 0.02 eV and a dipole correction. Each gas is one molecule in a box, at the same cutoff. Structures were converged on r²SCAN+rVV10's own forces, to 0.03 eV/Å unless a doubt says otherwise, by our optimiser, in which a learned potential only chooses the next point. Each energy is then a single point with a search for lower electronic states, magnetic ones included. The values in HSE06-D3(BJ), rev-vdW-DF2, RPBE and ωB97M-V are such single points on r²SCAN+rVV10's structures, and not those methods' own minima or saddles. RPBE has no dispersion term, so can put a state that dispersion binds, as it does a large adsorbed molecule, far too high.", "search": "Paths were searched with the potential PET-MAD (PET-MAD-S 1.6, learned from r²SCAN without spin), with D3(BJ) added. From 45 choices of reacting atoms it relaxed 224 poses with the bonds half made, tried to climb from 35 of them to saddles, and drove the bonds from 20 other starts, and found 25 paths, repeats included. The choices were of these sorts: B goes to a terminal F of the same Al atom; B goes to a terminal F that isn't bonded to that Al atom; B goes to a bridging F of the same Al atom; B goes to a bridging F that isn't bonded to that Al atom. 2 of the lowest paths were then tried in DFT. The record gives one that runs downhill from the gas if there is one, and otherwise the lowest, preferring those without side reactions. Each saddle has a negative curvature in DFT, and was followed down on both sides. A lower path, or another reaction altogether, may exist. Any barrier between the gas and the path's start wasn't searched for in DFT. Where a path's products lie above its saddle, it was ranked mostly by their energy in the potential. The potential also searched for deeper bound states, from about 30 starts in which the ligand had already passed.", "zero_point_terms": "They are harmonic, from the vibrations of 18 atoms at and around the reacting bonds, with all the others held.", "warnings": "The optimiser's points go through the program's interface for dynamics, which can warn of a trajectory's energy whenever the search jumps to an unrelated structure. A real change of electronic state at a given structure shows against its single point, and is then listed as a doubt."}, "known_errors": ["This sort missed our check against the temperatures at which chlorosilanes begin to exchange Cl for F on fluoride powders, which tests only an order. Over 14 cases, the path's highest point over the free reagent in r²SCAN+rVV10 put 16 of 22 like pairs (73%) in the measured order, where the mark was 75% and chance gives 50%. No other reagent or sort of surface was tested. Si(CH₃)₄, which doesn't react, lay above SiCl₄ on 5 of the 5 fluorides that have both values, where the mark was 5 of 6. No single step's measured barrier was found.", "A search with twice the effort and another seed led DFT to a highest saddle or a product over 0.1 eV lower in 8 of 28 repeated cases (by up to 1.19 eV), and to another sort of outcome in 3. On bare oxides alone, it found a lower one in 4 of 7. A finer k-mesh changed 14 cases' energies by 0.003 eV on average (0.4% of their mean size), and by at most 0.01.", "Molecules and crystals passed our check of the changes between like cases, against measured or tabulated enthalpies, which include the vibrations that these energies lack. r²SCAN+rVV10's mean errors, with their shares of the enthalpies' mean size, were 0.17 eV (5%) for 19 sublimations of halides, 0.10 eV (9%) for 13 gaseous dimers and adducts, 0.31 eV (33%) for 9 gas reactions that each exchange two to four F for Cl (half of it from InF₃ alone) and 0.33 eV (35%) for 4 reactions that form gaseous acetylacetonates. In the first two groups its values mostly lie above the enthalpies. On r²SCAN+rVV10's structures the four shares were 4, 8, 50 and 52% in HSE06-D3(BJ); 11, 10, 39 and 46% in rev-vdW-DF2; 43, 42, 41 and 53% in RPBE; 4, 5, 35 and 24% in ωB97M-V.", "Energies are electronic ones, extrapolated to no smearing, with no zero-point, thermal or entropy terms and no spin–orbit coupling. They hold for this slab and coverage, and the slab's size wasn't varied for this case."], "reacting_bonds": {"site_and_mechanism": "B goes to a terminal F of the same Al atom", "bonds_to_form": ["C164–Al144", "B155–F153"], "bonds_to_break": ["B155–C164"], "bonds_free_to_break_or_stay": ["F153–Al144"]}, "outcome": "One saddle was found on the path. This path's largest rise is from the adsorbed complex to the products apart. Off this path, a larger rise is the leaving molecule's desorption (with any later settling of the surface), after the exchange, from the most strongly bound state that a separate search found.", "values": [{"quantity": "barrier", "definition": "The energy of the saddle less that of the adsorbed complex. The path itself starts 0.06 eV above the latter, and no barrier between those two was calculated.", "eV": {"r²SCAN+rVV10": 0.38, "HSE06-D3(BJ)": 0.35, "rev-vdW-DF2": 0.37, "RPBE": 0.44, "ωB97M-V": 0.39}, "agreement": "The slab's 4 methods with dispersion span 0.04 eV, or 11% of r²SCAN+rVV10's value.", "zero_point_term_to_add_eV": {"r²SCAN+rVV10": -0.01}}, {"quantity": "saddle's energy from the gas", "definition": "The energy of the saddle less that of the reactants apart. It's negative where the saddle lies below the gas's level.", "eV": {"r²SCAN+rVV10": -0.02, "HSE06-D3(BJ)": 0.01, "rev-vdW-DF2": 0.13, "RPBE": 0.94, "ωB97M-V": -0.01}, "agreement": "The slab's 4 methods with dispersion lie on both sides of zero, and span 0.15 eV.", "zero_point_term_to_add_eV": {"r²SCAN+rVV10": 0.05}}, {"quantity": "reverse barrier", "definition": "The energy of the saddle less that of the path's end.", "eV": {"r²SCAN+rVV10": 0.2, "HSE06-D3(BJ)": 0.22, "rev-vdW-DF2": 0.23, "RPBE": 0.25, "ωB97M-V": 0.25}, "agreement": "The slab's 4 methods with dispersion span 0.05 eV, or 25% of r²SCAN+rVV10's value.", "zero_point_term_to_add_eV": {"r²SCAN+rVV10": 0.01}}, {"quantity": "largest rise", "definition": "Each method's own largest rise from one state to a later one, between the reactants and the products, among the path's states that it calculated. In r²SCAN+rVV10 it's from the adsorbed complex to the products apart.", "eV": {"r²SCAN+rVV10": 0.5, "HSE06-D3(BJ)": 0.36, "rev-vdW-DF2": 0.37, "RPBE": 0.94, "ωB97M-V": 0.44}, "agreement": "The slab's 4 methods with dispersion span 0.14 eV, or 28% of r²SCAN+rVV10's value.", "zero_point_term_to_add_eV": {"r²SCAN+rVV10": -0.06}}, {"quantity": "adsorption energy", "definition": "The energy of the adsorbed complex less that of the reactants apart. It's negative where the gas binds, before it reacts. Only places near the reacting sites were searched.", "eV": {"r²SCAN+rVV10": -0.4, "HSE06-D3(BJ)": -0.34, "rev-vdW-DF2": -0.24, "RPBE": 0.5, "ωB97M-V": -0.41}, "agreement": "The slab's 4 methods with dispersion agree on the sign, and span 0.17 eV, or 42% of r²SCAN+rVV10's value. RPBE, without dispersion, has the opposite sign to r²SCAN+rVV10.", "zero_point_term_to_add_eV": {"r²SCAN+rVV10": 0.05}}, {"quantity": "reaction energy", "definition": "The energy of the products apart less that of the reactants apart. It's negative where the step releases energy. The surface after was relaxed from this path's end, and may not be in its lowest form.", "eV": {"r²SCAN+rVV10": 0.1, "HSE06-D3(BJ)": 0.02, "rev-vdW-DF2": 0.04, "RPBE": 0.09, "ωB97M-V": 0.04}, "agreement": "The slab's 4 methods with dispersion agree on the sign, and span 0.08 eV. RPBE, without dispersion, has the same sign as r²SCAN+rVV10.", "zero_point_term_to_add_eV": {"r²SCAN+rVV10": -0.01}}, {"quantity": "reaction energy before anything leaves", "definition": "The energy of the path's end less that of the reactants apart.", "eV": {"r²SCAN+rVV10": -0.23, "HSE06-D3(BJ)": -0.21, "rev-vdW-DF2": -0.1, "RPBE": 0.69, "ωB97M-V": -0.26}, "agreement": "The slab's 4 methods with dispersion agree on the sign, and span 0.16 eV, or 70% of r²SCAN+rVV10's value. RPBE, without dispersion, has the opposite sign to r²SCAN+rVV10.", "zero_point_term_to_add_eV": {"r²SCAN+rVV10": 0.04}}, {"quantity": "desorption energy of what leaves", "definition": "The energy of the products apart less that of the path's end. It includes the surface's relaxation afterwards, and no barrier to it was searched for.", "eV": {"r²SCAN+rVV10": 0.32, "HSE06-D3(BJ)": 0.23, "rev-vdW-DF2": 0.14, "RPBE": -0.59, "ωB97M-V": 0.3}, "agreement": "The slab's 4 methods with dispersion agree on the sign, and span 0.18 eV, or 56% of r²SCAN+rVV10's value. RPBE, without dispersion, has the opposite sign to r²SCAN+rVV10.", "zero_point_term_to_add_eV": {"r²SCAN+rVV10": -0.05}}, {"quantity": "energy of the deepest bound state that a separate search found", "definition": "From the reactants apart. The potential proposed it, and DFT relaxed it. The way into it wasn't calculated. In it the exchange is done, and the molecule that is to leave is still adsorbed. It has the bonds Al144–C156 1.91, Al147–F153 1.84, F153–B155 1.55, F154–B155 1.70, B155–C160 1.55 and B155–C164 1.55 Å.", "eV": {"r²SCAN+rVV10": -0.83, "HSE06-D3(BJ)": -0.78, "rev-vdW-DF2": -0.68, "RPBE": 0.11, "ωB97M-V": -0.85}, "agreement": "The slab's 4 methods with dispersion agree on the sign, and span 0.17 eV, or 20% of r²SCAN+rVV10's value. RPBE, without dispersion, has the opposite sign to r²SCAN+rVV10."}, {"quantity": "rise from that state", "definition": "The energy of the leaving gas and the surface after the step, less that state's. It is the leaving molecule's desorption (with any later settling of the surface), after the exchange, from the most strongly bound state that a separate search found. It matters only if the molecule reaches that state. The other values count from the path's own states.", "eV": {"r²SCAN+rVV10": 0.93, "HSE06-D3(BJ)": 0.8, "rev-vdW-DF2": 0.72, "RPBE": -0.01, "ωB97M-V": 0.89}, "agreement": "The slab's 4 methods with dispersion span 0.21 eV, or 23% of r²SCAN+rVV10's value."}], "rate_constants": {"about": "log₁₀ of rates in s⁻¹ over one saddle at one site, by harmonic transition-state theory. Each takes its method's energies, and r²SCAN+rVV10's quantum vibrations of the atoms that the zero-point terms cover, with those under 50 cm⁻¹ raised to that. The spread is that of the methods with dispersion. It isn't the whole error, since tunnelling, other paths, anharmonic motion and the other atoms' entropy are left out. None is given where a barrier is too low for the theory, or from a molecule that the method binds by under 3kT. They haven't been checked against measurements, and aren't rates of growth or etching.", "tables": [{"of": "From the gas over the saddle. It's for a free site and an ideal gas at 1 Torr, and holds while adsorbed molecules mostly desorb again. None is given where they would mostly fill the site. The products lie above this saddle, so the whole step can be far slower.", "rates": [{"celsius": 150, "log10_per_second": {"r²SCAN+rVV10": -0.5, "HSE06-D3(BJ)": -1.0, "rev-vdW-DF2": -2.4, "RPBE": -12.0, "ωB97M-V": -0.7}, "spread_in_decades": 1.9}, {"celsius": 250, "log10_per_second": {"r²SCAN+rVV10": -0.4, "HSE06-D3(BJ)": -0.8, "rev-vdW-DF2": -1.9, "RPBE": -9.7, "ωB97M-V": -0.5}, "spread_in_decades": 1.5}, {"celsius": 350, "log10_per_second": {"r²SCAN+rVV10": -0.3, "HSE06-D3(BJ)": -0.6, "rev-vdW-DF2": -1.6, "RPBE": -8.1, "ωB97M-V": -0.4}, "spread_in_decades": 1.3}]}, {"of": "From the adsorbed complex over the saddle. The molecule can desorb instead, so this doesn't rank gases by how readily they react. The products lie above this saddle, so the whole step can be far slower.", "rates": [{"celsius": 150, "log10_per_second": {"r²SCAN+rVV10": 7.3, "HSE06-D3(BJ)": 7.6, "rev-vdW-DF2": 7.4, "RPBE": null, "ωB97M-V": 7.1}, "spread_in_decades": 0.5}, {"celsius": 250, "log10_per_second": {"r²SCAN+rVV10": 8.1, "HSE06-D3(BJ)": 8.4, "rev-vdW-DF2": 8.2, "RPBE": null, "ωB97M-V": 8.0}, "spread_in_decades": 0.4}, {"celsius": 350, "log10_per_second": {"r²SCAN+rVV10": 8.7, "HSE06-D3(BJ)": 8.9, "rev-vdW-DF2": 8.7, "RPBE": null, "ωB97M-V": 8.6}, "spread_in_decades": 0.3}]}, {"of": "Backwards from the path's end over the saddle. The molecule can desorb instead, so this doesn't rank gases by how readily they react.", "rates": [{"celsius": 150, "log10_per_second": {"r²SCAN+rVV10": 9.5, "HSE06-D3(BJ)": 9.3, "rev-vdW-DF2": null, "RPBE": null, "ωB97M-V": 9.0}}, {"celsius": 250, "log10_per_second": {"r²SCAN+rVV10": 10.0, "HSE06-D3(BJ)": 9.8, "rev-vdW-DF2": null, "RPBE": null, "ωB97M-V": 9.5}}, {"celsius": 350, "log10_per_second": {"r²SCAN+rVV10": 10.3, "HSE06-D3(BJ)": 10.1, "rev-vdW-DF2": null, "RPBE": null, "ωB97M-V": 9.9}}]}]}, "states": {"about": "All of these are r²SCAN+rVV10's, unless a key names another method. An atom's number is its place in the cell, and a bonded neighbour is any atom within about 1.3 times the sum of the covalent radii, which at a saddle can be a mere contact. Energies count from the surface before the step, with any arriving gas far away. An imaginary wavenumber is from DFT's curvature along a direction that the optimiser's model gave, so its size is a lower limit. Stiff vibrations are the harmonic ones above 1300 cm⁻¹, of the atoms around the reacting bonds alone. A slab's gap and edges are those of the whole thin slab at its k-points, surface states and underside included, so they aren't the material's own. Where a molecule has no bound empty level, its LUMO is a state of its box. The dipole is the whole cell's, and is positive where its positive end is on top.", "in_order": [{"state": "the surface before the step", "is": "a minimum", "lengths_Å": {"F153–Al144": 1.63}, "bonded_neighbours_Å": {"Al144": "F153 1.63, F137 1.87, O130 1.75, O125 1.75", "F153": "Al144 1.63"}, "bader_charges_e": {"Al144": 2.6, "F153": -0.86}, "gap_eV": {"r²SCAN+rVV10": 6.53, "HSE06-D3(BJ)": 7.62}, "band_edges_from_the_vacuum_eV": {"r²SCAN+rVV10": {"highest_filled": -10.26, "lowest_empty": -3.73}, "HSE06-D3(BJ)": {"highest_filled": -11.18, "lowest_empty": -3.56}}, "dipole_e_Å": -0.01}, {"state": "the arriving gas", "is": "a molecule of BC₃H₉", "lengths_Å": {"B155–C164": 1.57}, "bonded_neighbours_Å": {"B155": "C164 1.57, C156 1.57, C160 1.57", "C164": "H165 1.09, H167 1.09, H166 1.10, B155 1.57"}, "bader_charges_e": {"B155": 2.08, "C164": -0.67}, "homo_lumo_gap_eV": {"r²SCAN+rVV10": 6.66, "HSE06-D3(BJ)": 7.56}}, {"state": "the adsorbed complex", "is": "a minimum off the path, the lowest that was found with the gas whole, which may lie at another site", "energy_eV": -0.4, "lengths_Å": {"B155–C164": 1.57, "B155–F151": 2.5, "H161–Al144": 2.95}, "bonded_neighbours_Å": {"Al144": "F153 1.63, F137 1.89, O130 1.75, O125 1.75", "F151": "Al146 1.63", "B155": "C156 1.57, C164 1.57, C160 1.58", "H161": "C160 1.10", "C164": "H167 1.09, H166 1.10, H165 1.10, B155 1.57"}, "bader_charges_e": {"Al144": 2.6, "F151": -0.87, "B155": 2.08, "H161": -0.08, "C164": -0.65, "sum over the atoms from the gas": 0.03}, "gap_eV": {"r²SCAN+rVV10": 4.43, "HSE06-D3(BJ)": 5.29}, "dipole_e_Å": 0.26}, {"state": "the path's start", "is": "a minimum", "energy_eV": -0.35, "lengths_Å": {"C164–Al144": 2.59, "B155–F153": 2.27, "B155–C164": 1.59, "F153–Al144": 1.66}}, {"state": "the saddle", "is": "a saddle", "energy_eV": -0.02, "lengths_Å": {"C164–Al144": 1.98, "B155–F153": 1.51, "B155–C164": 2.25, "F153–Al144": 1.81}, "angles_deg": {"B155–C164–Al144": 75, "F153–Al144–C164": 92, "C164–B155–F153": 90, "Al144–F153–B155": 102}, "imaginary_wavenumber_per_cm": 195, "bonded_neighbours_Å": {"Al144": "O125 1.77, O130 1.77, F153 1.81, C164 1.98", "F153": "B155 1.51, Al144 1.81", "B155": "F153 1.51, C156 1.55, C160 1.55", "C164": "H166 1.09, H165 1.10, H167 1.10, Al144 1.98"}, "bader_charges_e": {"Al144": 2.56, "F153": -0.9, "B155": 2.11, "C164": -0.78}, "gap_eV": {"r²SCAN+rVV10": 5.86, "HSE06-D3(BJ)": 6.72}, "dipole_e_Å": 0.98, "other_bonds_since_the_reactants": "F137–Al144 parted"}, {"state": "the path's end", "is": "a minimum", "energy_eV": -0.23, "lengths_Å": {"C164–Al144": 1.94, "B155–F153": 1.44, "B155–C164": 3.08, "F153–Al144": 1.91}, "bonded_neighbours_Å": {"Al144": "O125 1.78, O130 1.79, F153 1.91, C164 1.94", "F153": "B155 1.44, Al144 1.91", "B155": "F153 1.44, C160 1.53, C156 1.53", "C164": "H167 1.09, H165 1.09, H166 1.10, Al144 1.94"}, "bader_charges_e": {"Al144": 2.53, "F153": -0.9, "B155": 2.19, "C164": -0.75}, "gap_eV": {"r²SCAN+rVV10": 5.49, "HSE06-D3(BJ)": 6.38}, "dipole_e_Å": 1.09, "other_bonds_since_the_reactants": "F137–Al144 parted"}, {"state": "the surface after the step", "is": "a minimum", "lengths_Å": {"C164–Al144": 1.91}, "stiff_vibrations_per_cm": [1439, 1442, 3015, 3093, 3096], "bonded_neighbours_Å": {"Al144": "O130 1.77, O125 1.78, C164 1.91, F137 1.94", "C164": "H165 1.09, H167 1.09, H166 1.09, Al144 1.91"}, "bader_charges_e": {"Al144": 2.51, "C164": -0.8}, "gap_eV": {"r²SCAN+rVV10": 5.53, "HSE06-D3(BJ)": 6.41}, "band_edges_from_the_vacuum_eV": {"r²SCAN+rVV10": {"highest_filled": -8.82, "lowest_empty": -3.29}, "HSE06-D3(BJ)": {"highest_filled": -9.52, "lowest_empty": -3.11}}, "dipole_e_Å": 0.33}, {"state": "the leaving gas", "is": "a molecule of BC₂H₆F", "lengths_Å": {"B155–F153": 1.34}, "bonded_neighbours_Å": {"F153": "B155 1.34", "B155": "F153 1.34, C160 1.56, C156 1.56"}, "bader_charges_e": {"F153": -0.85, "B155": 2.21}, "homo_lumo_gap_eV": {"r²SCAN+rVV10": 6.97, "HSE06-D3(BJ)": 7.8}}]}, "structures": {"about": "Positions in Å of the reacting groups and the atoms that hold them, with the vacuum along +z. The minima and saddles are r²SCAN+rVV10's. The slab is periodic in its plane, so two bonded atoms may be printed a cell apart.", "the path's start": "O125 6.86 0.43 14.76; O130 4.08 -0.02 14.78; F137 5.07 2.58 14.67; Al144 5.37 0.84 15.61; F153 5.21 1.78 16.97; B155 5.56 0.36 18.71; C156 4.25 0.63 19.52; H157 3.34 0.55 18.92; H158 4.17 -0.15 20.29; H159 4.25 1.58 20.05; C160 6.94 0.95 19.15; H161 7.27 0.40 20.04; H162 7.74 0.85 18.41; H163 6.86 1.99 19.45; C164 5.53 -0.79 17.61; H165 6.35 -0.74 16.87; H166 5.77 -1.75 18.10; H167 4.56 -0.98 17.15", "the saddle": "O125 6.86 0.40 14.77; O130 4.08 -0.05 14.80; F137 5.07 2.69 14.65; Al144 5.44 0.46 15.82; F153 5.22 1.93 16.86; B155 5.33 1.36 18.25; C156 3.93 1.31 18.93; H157 3.15 0.87 18.30; H158 3.94 0.78 19.88; H159 3.62 2.34 19.14; C160 6.71 1.69 18.87; H161 6.88 1.19 19.82; H162 7.56 1.46 18.22; H163 6.75 2.77 19.06; C164 5.62 -0.71 17.41; H165 6.61 -1.18 17.30; H166 5.57 -0.54 18.49; H167 4.85 -1.47 17.27", "the path's end": "O125 6.87 0.37 14.78; O130 4.09 -0.03 14.78; F137 5.05 2.70 14.68; Al144 5.46 0.38 15.86; F153 5.77 1.98 16.85; B155 5.58 2.28 18.24; C156 4.14 2.65 18.61; H157 3.37 2.23 17.95; H158 3.90 2.40 19.65; H159 4.06 3.74 18.53; C160 6.89 2.29 19.03; H161 6.75 2.33 20.11; H162 7.53 1.44 18.78; H163 7.47 3.18 18.73; C164 5.36 -0.69 17.47; H165 6.34 -0.89 17.92; H166 4.75 -0.20 18.24; H167 4.89 -1.67 17.32", "the deeper bound state": "O125 6.86 0.41 14.73; O130 4.07 -0.03 14.75; F137 5.05 2.58 14.77; Al144 5.37 0.86 15.58; Al147 4.48 5.42 15.61; F153 4.66 4.19 16.96; F154 4.34 6.41 17.04; B155 4.52 5.14 18.17; C156 5.36 1.10 17.48; H157 6.12 1.81 17.80; H158 4.39 1.47 17.83; H159 5.55 0.16 18.00; C160 5.90 5.36 18.85; H161 5.88 6.22 19.52; H162 6.16 4.49 19.46; H163 6.72 5.50 18.15; C164 3.14 4.96 18.85; H165 2.92 5.78 19.53; H166 2.31 4.87 18.15; H167 3.14 4.04 19.46"}, "run_times": ["search for a molecule's low forms with the learned potential OrbMol-v2, 2 runs (10 to 13 atoms): 18 to 21 s each on 8 vCPUs (AMD EPYC).", "search for the step's paths with the learned potential PET-MAD and D3(BJ) (167 atoms): 8,199 s on 16 vCPUs (AMD EPYC).", "r²SCAN+rVV10 relaxation, with the learned potential PET-MAD choosing the steps, 11 runs (154 to 167 atoms): 77 to 509 s each on 16 vCPUs (AMD EPYC, Intel Xeon).", "r²SCAN+rVV10 single point, with a search for lower electronic states, 13 runs (154 to 167 atoms): 55 to 138 s each on 16 vCPUs (AMD EPYC, AMD EPYC 9755, Intel Xeon).", "r²SCAN+rVV10 relaxation of a molecule in the DFT code, with the learned potential PET-MAD choosing the steps, 3 runs (10 to 13 atoms): 22 to 85 s each on 8 vCPUs (AMD EPYC, Intel Xeon).", "r²SCAN+rVV10 single point of a molecule in the DFT code, with a search for lower electronic states, 5 runs (10 to 13 atoms): 25 to 61 s each on 8 vCPUs (AMD EPYC, Intel Xeon).", "r²SCAN+rVV10 search for saddles and their ends in the DFT code, with the learned potential PET-MAD choosing the steps (167 atoms): 2,953 s on 16 vCPUs (Intel Xeon).", "rev-vdW-DF2 single point of a molecule in the DFT code, with a search for lower electronic states, 4 runs (10 to 13 atoms): 19 to 44 s each on 8 vCPUs (AMD EPYC).", "RPBE single point of a molecule in the DFT code, with a search for lower electronic states, 4 runs (10 to 13 atoms): 9 to 26 s each on 8 vCPUs (AMD EPYC).", "HSE06-D3(BJ) single point of a molecule in the DFT code, with a search for lower electronic states, 4 runs (10 to 13 atoms): 22 to 54 s each on 8 vCPUs (AMD EPYC).", "ωB97M-V single point of a molecule in the DFT code, with a search for lower electronic states, 2 runs (10 to 13 atoms): 58 to 81 s each on 8 vCPUs (AMD EPYC).", "rev-vdW-DF2 single point, with a search for lower electronic states, 4 runs (154 to 167 atoms): 57 to 139 s each on 16 vCPUs (AMD EPYC, Intel Xeon).", "RPBE single point, with a search for lower electronic states, 4 runs (154 to 167 atoms): 25 to 48 s each on 16 vCPUs (AMD EPYC).", "HSE06-D3(BJ) single point, with a search for lower electronic states, 3 runs (154 to 157 atoms): 15 to 18 s each on one H200.", "ωB97M-V single point, with a search for lower electronic states, 3 runs (154 to 157 atoms): 22 to 31 s each on one H200.", "rev-vdW-DF2 single points on 4 structures in the DFT code, with a search for lower electronic states (167 atoms): 263 s on 16 vCPUs (Intel Xeon 6975P-C).", "RPBE single points on 4 structures in the DFT code, with a search for lower electronic states (167 atoms): 162 s on 16 vCPUs (AMD EPYC).", "HSE06-D3(BJ) single points on 4 structures in the DFT code, with a search for lower electronic states (167 atoms): 81 s on one H100.", "ωB97M-V single points on 4 structures in the DFT code, with a search for lower electronic states (167 atoms): 118 s on one H100.", "r²SCAN+rVV10 force constants by finite differences in the DFT code, 5 runs (154 to 167 atoms): 257 to 1,804 s each on 16 vCPUs (AMD EPYC, AMD EPYC 9755, Intel Xeon, Intel Xeon 6975P-C).", "r²SCAN+rVV10 force constants by finite differences in the DFT code, 2 runs (10 to 13 atoms): 194 to 238 s each on 8 vCPUs (AMD EPYC).", "search for bound states with the learned potential PET-MAD and D3(BJ) (167 atoms): 563 s on 16 vCPUs (AMD EPYC).", "HSE06-D3(BJ) single point, with a search for lower electronic states (167 atoms): 19 s on one H100.", "ωB97M-V single point, with a search for lower electronic states (167 atoms): 47 s on one H100.", "search for low forms with the learned potential PET-MAD and D3(BJ) (157 atoms): 2,343 s on 16 vCPUs (AMD EPYC).", "r²SCAN+rVV10 relaxation of a molecule in the DFT code, with the learned potential OrbMol-v2 choosing the steps, 2 runs (10 to 13 atoms): 19 to 30 s each on 16 vCPUs (AMD EPYC).", "a run of the DFT code that needed more memory, 2 runs (10 to 13 atoms): 47 to 98 s each on 8 vCPUs (AMD EPYC).", "ωB97M-V single point of a molecule in the DFT code, with a search for lower electronic states, 2 runs (10 to 13 atoms): 16 to 26 s each on one H200."]}